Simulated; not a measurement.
{"step": "Si–H–Si → Si–Si + H on a nearby anion, in a cell of charge +1", "site": "a vacancy of O", "place": "5.0 Å into the amorphous SiO₂ from interface 1, Si(001) under SiO₂", "stack": "SiO₂ on Si(001) (model 2)", "series": ["the reactions of one O vacancy (at O216, a vacancy of O) in a stack of SiO₂ on Si(001) (model 2), by the reagent", "the step Si–H–Si → Si–Si + H on a nearby anion, in a cell of charge +1, at the O vacancy of amorphous SiO₂ in a stack of SiO₂ on Si(001) (model 2), by its depth at interface 1, Si(001) under SiO₂"], "model": "The clean cell has 257 atoms and is 12.2 × 12.2 Å in the plane. It repeats 18 Å of Si and 12 Å of amorphous SiO₂, with no vacuum. In the plane the Si has r²SCAN's lattice constant (a = 5.444 Å). The film is one small, fully bonded network of about 2.2 g/cm³, which stands in for the glass. The channel's atoms with one, two and three bonds to O number 5, 4 and 3 at interface 1, and 3, 4 and 5 at interface 2. The cell is one of 48 networks that were annealed by switching bonds under a model of springs, with six H atoms on chosen sorts of site. The learned potential PET-MAD relaxed the lowest, and r²SCAN chose among eight for a low energy, a clean gap, a small field in the channel and a usual density. The cell was aged until 47 anneals and pushes with PET-MAD proposed nothing that r²SCAN put 0.01 eV lower. r²SCAN then relaxed its atoms and its period. A real interface has many local structures, and this is only one.", "method": "Plane-wave PAW DFT in our DFT code, with waves that fade out about a cutoff of 510 eV and end at 561, the one k-point (¼, ¼, ¼) and 0.01 eV of Gaussian smearing. A model of springs sketched routes for this step, with its possible partners and the sides from which they meet. A learned potential followed those, and proposed 4 routes. The meta-GGA r²SCAN took a single point at each one's top, and relaxed the ends of each, with all atoms free in a fixed lattice. It ran a climbing-image nudged elastic band of five inner images on 1 of them. The screened hybrid HSE06 then relaxed that route's ends and band again. The values in the double range-separated hybrid HISS are single points on HSE06's structures. A charge's periodic images are removed by this study's own solution of Komsa and Pasquarello's model for layered dielectrics. A band edge is the bulk's in the same functional, lined up by the potential in its layer. Every functional's start, top and end were solved with a search for lower electronic states. This is one step at one site of one model, and another mechanism can be lower. The energies have no vibrations, tunnelling or temperature.", "known_errors": "Against 10 measured activation energies of H₂'s reaction with dangling bonds and of the H's loss, with zero-point terms, HSE06 was 0.35 eV off on average (16% of their size). That missed our marks, but beat predicting no change between like cases. The others' mean misses were: HISS 0.36 eV (17%), r²SCAN 0.39 eV (18%). At the Si and Ge of a channel, its barriers counted from H₂ in the gas were on average 0.33 eV too low (21%), and its energies to free an H atom 0.48 eV too high (18%). Some of the measured barriers count from H₂ dissolved in the oxide, which could move that first error by 0.1 eV (6%) either way. Those are all in Si, SiGe, SiC or SiO₂, and no other material's, passivant's or step's energy was checked. In 162 cases drawn at random, a wider search from another seed found a top over 0.1 eV lower in r²SCAN for 11, by up to 1.05 eV (65% of its barrier). In 124 cases, VASP's r²SCAN barrier on the same structures differed by 0.01 eV on average (0.9%).", "notes": ["In r²SCAN another route's end, with the products placed otherwise, lies 0.59 eV under this one's, so the barrier from there is that much higher."], "conventions": "The reaction energy is the end's less the start's. Each is this route's own local minimum, with the reactants or the products side by side, and their lowest form can lie well under it. Atoms keep their numbers in the clean stack, but for added ones and the site's own H, which follow those, and z runs across the layers. Each near atom is given in one periodic image, so a bond may cross the cell's edge. An IAO charge is an atom's charge in our DFT code's intrinsic atomic orbitals. This thin cell's gap is wider than the bulk's, so it can hold a carrier on atoms that it would leave in a thick layer.", "bonds_in_HSE06": {"broken": ["Si2–H258", "Si148–H258"], "formed": ["Si2–Si148", "O218–H258"]}, "barrier_eV": {"HSE06": 2.42, "HISS": 2.67, "r²SCAN": 2.44}, "reverse_barrier_eV": {"HSE06": 1.28, "HISS": 1.37, "r²SCAN": 1.21}, "reaction_energy_eV": {"HSE06": 1.14, "HISS": 1.3, "r²SCAN": 1.23}, "agreement_of_the_functionals": {"spread_of_the_barrier": "0.25 eV, or 10% of HSE06's barrier", "all_give_the_reaction_energy_one_sign": true}, "paths": {"HSE06": {"distance_along_it_angstrom": [0.0, 0.79, 1.75, 2.63, 3.5, 4.3, 5.33], "uncorrected_energy_eV": [0.0, 0.26, 2.41, 1.33, 1.26, 1.19, 1.12], "lengths_angstrom": {"Si2–Si148": [3.28, 3.15, 2.8, 2.52, 2.5, 2.5, 2.51], "Si2–H258": [1.7, 1.6, 2.01, 2.67, 3.19, 3.67, 4.19], "Si148–H258": [1.7, 1.72, 1.72, 2.21, 2.27, 2.28, 2.27], "O218–H258": [2.44, 2.16, 1.25, 0.97, 0.97, 0.97, 0.97]}}, "r²SCAN": {"distance_along_it_angstrom": [0.0, 0.78, 1.79, 2.61, 3.5, 4.48, 5.41], "uncorrected_energy_eV": [0.0, 0.24, 2.43, 1.44, 1.36, 1.27, 1.21], "lengths_angstrom": {"Si2–Si148": [3.27, 3.14, 2.77, 2.52, 2.5, 2.49, 2.5], "Si2–H258": [1.7, 1.61, 2.02, 2.63, 3.15, 3.73, 4.19], "Si148–H258": [1.7, 1.71, 1.72, 2.2, 2.27, 2.28, 2.28], "O218–H258": [2.46, 2.2, 1.25, 0.98, 0.97, 0.97, 0.97]}}}, "hydrogen's_vibrations_in_r²SCAN": {"moving_atoms_with_all_others_held": ["H258"], "harmonic_modes_per_cm": {"start": [870, 988, 1571], "top": ["1326i", 755, 1749], "end": [337, 1141, 3551]}, "zero_point_energy_to_add_eV": {"barrier": {"H": -0.057, "D": -0.041}, "reverse_barrier": {"H": -0.157, "D": -0.111}, "reaction_energy": {"H": 0.099, "D": 0.07}}}, "rates": {"about": "Estimates as (kT/h) exp(−barrier/kT), with any zero-point term above, and with no entropy or tunnelling. They are for atoms that already lie as at that end, so the supply of a reactant isn't in them. A barrier under 0.15 eV has none, nor has a path with no top between its ends, or an end that is held or that lies over a dip. The isotope ratio is from the harmonic partition functions of the modes above. An error of 0.1 eV is a factor of 18 at 125 °C, and of 6 at 400 °C.", "forward at 125 °C": {"log10_per_second": {"HSE06": -17.0, "HISS": -20.2, "r²SCAN": -17.2}, "spread_in_decades": 3.2, "rate_over_that_with_D_for_every_moving_H": 1.7}, "forward at 400 °C": {"log10_per_second": {"HSE06": -4.5, "HISS": -6.4, "r²SCAN": -4.7}, "spread_in_decades": 1.9, "rate_over_that_with_D_for_every_moving_H": 1.5}, "reverse at 125 °C": {"log10_per_second": {"HSE06": -1.3, "HISS": -2.4, "r²SCAN": -0.4}, "spread_in_decades": 2.0, "rate_over_that_with_D_for_every_moving_H": 4.4}, "reverse at 400 °C": {"log10_per_second": {"HSE06": 4.7, "HISS": 4.1, "r²SCAN": 5.3}, "spread_in_decades": 1.2, "rate_over_that_with_D_for_every_moving_H": 2.6}}, "electrons_in_HSE06": {"gap of Si, eV": 1.13, "start": {"iao_charges": {"H258": -0.26, "Si148": 1.78, "Si2": 1.77, "O218": -0.91}, "localised orbitals over the valence edge of Si": [{"eV": 1.44, "spin": "both", "filling": 0.0, "largest_shares": {"H258": 0.23, "Si2": 0.16, "Si148": 0.16, "O248": 0.05}}]}, "top": {"iao_charges": {"H258": 0.24, "Si148": 1.56, "Si2": 1.48, "O218": -0.84}, "localised orbitals over the valence edge of Si": [{"eV": 1.48, "spin": "both", "filling": 0.0, "largest_shares": {"Si148": 0.22, "H258": 0.14, "Si2": 0.06, "O248": 0.06}}]}, "end": {"iao_charges": {"H258": 0.46, "Si148": 1.32, "Si2": 1.47, "O218": -0.75}}}, "ends_in_HSE06": {"start": [{"atom": "H258", "bonds_angstrom": {"Si148": 1.702, "Si2": 1.704}, "bond_angles_degrees": [149.1]}, {"atom": "Si148", "bonds_angstrom": {"O218": 1.566, "O248": 1.585, "O230": 1.586, "H258": 1.702}, "bond_angles_degrees": [96.7, 104.9, 106.8, 111.7, 116.3, 117.5]}, {"atom": "Si2", "bonds_angstrom": {"O210": 1.588, "O247": 1.595, "O246": 1.598, "H258": 1.704}, "bond_angles_degrees": [95.5, 105.2, 105.6, 112.3, 115.9, 119.1]}, {"atom": "O218", "bonds_angstrom": {"Si148": 1.566, "Si163": 1.634}, "bond_angles_degrees": [158.0]}], "end": [{"atom": "H258", "bonds_angstrom": {"O218": 0.971}}, {"atom": "Si148", "bonds_angstrom": {"O230": 1.619, "O248": 1.63, "O218": 1.779, "Si2": 2.508}, "bond_angles_degrees": [95.2, 100.8, 103.9, 109.9, 111.3, 131.6]}, {"atom": "Si2", "bonds_angstrom": {"O210": 1.622, "O246": 1.631, "O247": 1.632, "Si148": 2.508}, "bond_angles_degrees": [94.8, 106.3, 107.4, 110.6, 112.4, 124.6]}, {"atom": "O218", "bonds_angstrom": {"H258": 0.971, "Si163": 1.759, "Si148": 1.779}, "bond_angles_degrees": [107.6, 108.6, 143.6]}]}, "near_atoms_in_HSE06_angstrom": {"start": {"H258": [-1.02, -0.25, 0.59], "O218": [1.4, -0.09, 0.88], "Si148": [0.2, -0.66, 1.71], "Si2": [-1.97, -0.68, -0.76], "O247": [-0.93, -0.91, -1.95], "Si163": [2.74, -0.1, -0.05], "O230": [0.21, -2.25, 1.73], "O248": [-0.15, 0.09, 3.06], "O207": [2.5, 0.98, -1.2], "O246": [-2.92, 0.58, -1.02], "O210": [-2.58, -1.99, -0.11], "O235": [3.07, -1.54, -0.65], "Si161": [-0.29, -2.23, -2.72], "O198": [3.95, 0.43, 0.84], "Si176": [-0.45, -3.53, 2.53], "O224": [-1.33, -3.4, -2.37], "Si167": [-3.17, -2.78, 1.2], "O231": [-3.66, 0.93, 2.02], "O222": [3.05, 3.23, 0.2], "Si156": [-1.05, 0.64, 4.34], "Si9": [-3.85, 0.98, -2.34], "O182": [-3.84, -1.65, 2.1], "O184": [3.83, -1.39, 2.7], "Si3": [4.52, 0.03, 2.28], "O186": [-0.39, -3.15, 4.08], "O179": [-4.3, -0.46, -2.89], "O177": [4.18, 1.24, 3.29]}, "top, those over 0.1 Å from the start": {"H258": [0.0, 0.0, 0.0], "O218": [1.1, -0.04, 0.59], "Si148": [-0.08, -0.68, 1.58], "Si2": [-1.8, -0.62, -0.63], "O248": [-0.26, 0.09, 2.96], "O210": [-2.5, -1.95, -0.05], "O198": [3.68, 0.44, 0.97], "O231": [-3.78, 0.96, 2.0], "Si3": [4.42, 0.02, 2.33]}, "end, those over 0.1 Å from the start": {"H258": [1.52, 0.81, 1.62], "O218": [1.33, 0.08, 1.0], "Si148": [-0.24, -0.62, 1.45], "Si2": [-1.76, -0.65, -0.55], "O247": [-0.81, -0.94, -1.84], "O230": [0.16, -2.17, 1.65], "O248": [-0.35, 0.16, 2.88], "O246": [-2.78, 0.56, -0.96], "O235": [2.82, -1.59, -0.55], "Si9": [-3.74, 0.95, -2.25], "O186": [-0.31, -3.12, 4.03]}}, "run_times": ["r²SCAN relaxation in our DFT code (257 atoms): 65 s on 16 vCPUs (AMD EPYC).", "r²SCAN single point with a search for lower states in our DFT code, 4 runs (257 atoms): 108 to 295 s each on 16 vCPUs (AMD EPYC, Intel Xeon).", "sketches of the reaction's routes from a model of springs: 5 s on 2 vCPUs (AMD EPYC).", "searches for saddles and their ends with a learned potential, and not DFT (257 atoms): 21 s on one shared H100.", "r²SCAN single point in our DFT code, 4 runs (257 atoms): 37 to 183 s each on 16 vCPUs (AMD EPYC 9755, AMD EPYC 9R45, Intel Xeon 6975P-C).", "r²SCAN relaxation of a reaction's end in our DFT code, 8 runs (257 atoms): 85 to 1,091 s each on 16 vCPUs (AMD EPYC, Intel Xeon).", "r²SCAN elastic band in our DFT code (257 atoms): 825 s on 16 vCPUs (AMD EPYC).", "HSE06 relaxation in our DFT code (257 atoms): 22 s on one H200.", "HSE06 single point with a search for lower states in our DFT code (257 atoms): 37 s on one H200.", "HSE06 relaxation of a reaction's end in our DFT code, 2 runs (257 atoms): 386 to 769 s each on 16 vCPUs (Intel Xeon).", "HSE06 elastic band in our DFT code (257 atoms): 2,872 s on 32 vCPUs (AMD EPYC 9755).", "HSE06 single point with a search for lower states in our DFT code, 3 runs (257 atoms): 491 to 1,147 s each on 32 vCPUs (AMD EPYC, Intel Xeon).", "HISS single point with a search for lower states in our DFT code, 3 runs (257 atoms): 833 to 1,166 s each on 32 vCPUs (AMD EPYC, Intel Xeon).", "HISS single point with a search for lower states in our DFT code (257 atoms): 46 s on one H200.", "r²SCAN displacements of hydrogen in our DFT code, 3 runs (257 atoms): 197 to 410 s each on 16 vCPUs (Intel Xeon)."]}